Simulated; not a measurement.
{"formula": "Tl2TeOF4", "space_group": "Cmcm", "property": "relaxed structure and formation energy", "method": {"name": "r²SCAN+rVV10", "program": "our DFT code", "known_error": "On layered crystals in our tests, it missed measured formation enthalpies by 0.08 eV per atom and volumes by 1.9% on average; but in 131 F-rich crystals, r²SCAN+rVV10, mostly without a U, made every volume smaller than the measured one, by 6% on average. Its competing phases and elements may have used any of our builds. Put on one zero, their energies agreed within 0.13 meV per atom in nine of ten, but about one magnetic run in fifty ended in another state."}, "notes": ["A learned potential took the relaxation's first steps, and DFT finished it. No distortion of lower symmetry was looked for, except any that an order of spins or orbitals brings, so the crystal may be unstable against one.", "The values with spin–orbit coupling rest on a further run, with no atom moved. All the others leave it out. In our tests on six compounds, our DFT code and VASP differed by 0.01 eV per atom on average in the coupling's effect on the formation energy.", "The hull is built from a list of measured and predicted phases of these elements, in the same method. Most of those were relaxed by a learned potential and then loosely by DFT, which in a few left the potential's cell as it was.", "Without spin–orbit coupling, which lowers free atoms of Tl, Pb, Bi and Po, the cohesive energy is too high.", "A label such as Tl1 counts that element's sites, in the structure's order.", "Our list of phases has no other structure of this formula, so none was compared.", "The gap of a halide in r²SCAN+rVV10 is typically 25 to 35% too narrow, by our tests.", "With spin–orbit coupling a gap in r²SCAN+rVV10 is usually too narrow, so it needn't be nearer the real one than the gap without."], "structure": {"cell": {"a": 6.732, "b": 13.247, "c": 6.534}, "sites": [["Tl", "4c", 0, 0.0685, 0.25], ["Tl", "4c", 0, 0.7513, 0.25], ["Te", "4c", 0, 0.3934, 0.25], ["O", "4c", 0, 0.2567, 0.25], ["F", "16h", 0.2158, 0.3858, 0.025]], "relaxed_in": "r²SCAN+rVV10", "before_relaxation": {"source": "a calculated one, made by putting other elements into a structure from the Materials Project or the Crystallography Open Database and relaxing it with the learned potential PET-OMat", "space_group": "Cmcm", "cell": {"a": 6.688, "b": 14.571, "c": 6.964}, "sites": [["Tl", "4c", 0, 0.0825, 0.25], ["Tl", "4c", 0, 0.749, 0.25], ["Te", "4c", 0, 0.3842, 0.25], ["O", "4c", 0, 0.2586, 0.25], ["F", "16h", 0.2239, 0.3814, 0.0381]]}}, "values": {"formation_energy_eV_per_atom": -1.897, "energy_above_hull_meV_per_atom": 12, "cohesive_energy_eV_per_atom": 3.6, "band_gap_eV": 3.95, "gap_is_direct": false, "least_direct_gap_eV": 3.97, "density_g_per_cm3": 7.16, "volume_Å3_per_atom": 18.21, "magnetic_order": "none", "formation_energy_with_spin_orbit_eV_per_atom": -1.841, "band_gap_with_spin_orbit_eV": 3.72, "least_direct_gap_with_spin_orbit_eV": 3.74, "dimensions_of_bonding": 2, "is_polar": false, "nearest_neighbours_Å": {"Te–O": 1.81, "Te–F": 2.07, "Tl–O": 2.49, "Tl–F": 2.69}, "neighbours": {"Tl1": "1 O at 2.49 Å and 4 F at 2.69 Å", "Tl2": "8 F (4 at 2.94 and 4 at 3.00 Å) [distorted TlF₈ cube]", "Te": "1 O at 1.81 Å and 4 F at 2.07 Å", "O": "1 Te at 1.81 Å and 1 Tl at 2.49 Å (Te–O–Tl 180°)", "F": "1 Te at 2.07 Å and 3 Tl (1 at 2.69, 1 at 2.94 and 1 at 3.00 Å)"}, "shortest_distances_of_other_pairs_Å": {"Tl–Tl": 3.74}, "lowest_mixture_of_other_formulas": [{"formula": "TlTeOF3", "space_group": "P4_2/n", "share_of_atoms": 0.75, "formation_energy_eV_per_atom": -1.916, "structure_is_by_analogy": true}, {"formula": "TlF", "space_group": "Pbcm", "share_of_atoms": 0.25, "formation_energy_eV_per_atom": -1.889, "structure_is_from": "the Materials Project"}], "energy_above_that_mixture_meV_per_atom": 12}, "notes_on_the_results": {"notes": ["Through its 1 O and 4 F, Tl1 shares edges with 4 Tl, and corners with 5 Te. Through its 8 F, Tl2 shares edges with 8 Tl and 4 Te. Through its 1 O and 4 F, Te shares edges with 4 Tl, and corners with 5 Tl.", "The strongest bonds, judged by their lengths, form layers, and the shortest contact between those is F–F at 3.04 Å.", "The formation energy is relative to hcp Tl, trigonal Te, O₂ molecules and F₂ molecules.", "No moments survive from a start with parallel spins.", "The band gap is indirect, from a point near k = (0, 0.47, 0) to the zone-boundary point k = (0, 1, 0). At their nearest, the two edges' k-points lie 0.25 Å⁻¹ apart. The least direct gap lies at the zone-boundary point k = (0, 1, 0). Here k is in the reciprocal axes of the conventional cell."]}, "run_times": {"relaxation_and_ground_state": ["The learned potential PET-MAD, first guess at the structure, which DFT may not use (16 atoms): 19 s on 4 vCPUs (AMD EPYC).", "Our DFT code, r²SCAN+rVV10 single point, 2 runs (16 atoms): 7 s (3×3×3 k-mesh) and 11 s (36 k-points, spin-polarised) on 4 vCPUs (Intel Xeon).", "Our DFT code, r²SCAN+rVV10 relaxation, 2 runs (16 atoms): 10 s (128 k-points, 2 steps) and 11 s (36 k-points, 10 steps) on 16 vCPUs.", "Our DFT code, r²SCAN+rVV10 single point with band energies (16 atoms, 36 k-points, bands at 63 k-points): 7 s on 16 vCPUs (AMD EPYC).", "Our DFT code, r²SCAN+rVV10 single point with band energies (16 atoms, 36 k-points, bands at 11 k-points): 6 s on 4 vCPUs (AMD EPYC).", "Our DFT code, r²SCAN+rVV10+SOC single point with band energies, 2 runs (16 atoms, 3×3×3 k-mesh): 15 s (bands at 10 k-points) and 24 s (with a search for the band edges over many further k-points) on 16 vCPUs (Intel Xeon).", "Together these used 21 vCPU-minutes."]}}